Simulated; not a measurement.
{"material": "monolayer SnO on W(111)", "family": "contacts to monolayer semiconductors", "design": {"channel": "SnO", "contact": "W", "face": "(111)"}, "system": "monolayer SnO on W(111)", "channel": "SnO", "contact": "W", "contact_structure": "bcc", "contact_face": "(111)", "method": "One unstrained sheet on a slab of the contact, relaxed in r²SCAN+rVV10 by our DFT code, with 0.1 eV of Gaussian smearing, from a structure that the learned potential PET-MAD had chosen and relaxed. The Fermi level and the electrostatic potential are from r²SCAN+rVV10 single points in our DFT code. The work of separation is from r²SCAN+rVV10 single points on the whole and its two parts, in our DFT code. The free sheet's HSE06 band edges, from our DFT code, with corrections for spin–orbit coupling and the k-mesh from r²SCAN+rVV10 in VASP 6.6.1 (our patched build), are placed by the electrostatic potential at the sheet's innermost atoms. The values are the cells' weighted mean. The sheet can shift the work function even of this contact's underside, so that is taken from a single point on each bare slab, with the contact's atoms left in place, in r²SCAN+rVV10 in our DFT code. The change in the vacuum level is counted from that bare underside too, so it includes any change that the sheet makes by moving the contact's top atoms.", "check_against_measurements": {"summary": "Against published spectra of 18 monolayers on clean conductors (such as those of Bruix et al.), hole barriers were 0.20 eV off (root mean square, and 0.64 at worst), and the change from one channel to another 0.13 eV off, while three monolayer transistors' electron barriers (Xing et al. and Liu et al.) were 0.16 to 0.63 eV under the calculated ones. The change from one contact to another is much less sure: in those spectra it was 0.23 eV off, no better than predicting no change (0.20), and in devices, mostly of thicker flakes that were calculated as one sheet, it was 0.34 eV off against 0.42, a gain that rests on one laboratory's series, with only 5 of 14 large calculated changes measured at half their size or more. One more measured contact gave no result, as its relaxation didn't settle. A later comparison, with one spectrum each of MoSSe, WSSe, PtTe₂, phosphorene, arsenene and PbI₂ (such as that of Sakano et al.), was worse: their hole barriers were 0.38 eV off (0.73 for phosphorene), and a change of channel 0.41 eV, against 0.73 for predicting none. Beyond those, only the dichalcogenides of Mo and W, PtSe₂, InSe and GaSe were compared. The other properties, the metallic compounds and most of the other contacts weren't.", "properties": {"electron barrier": {"bar": "missed, with an error of 0.23 eV in a change of contact in spectra, against 0.20 for predicting no change, though it met the bar in devices and, over all the spectra, for a change of channel", "least_change_taken_as_resolved": "0.45 eV"}, "hole barrier": {"bar": "missed, with an error of 0.23 eV in a change of contact in spectra, against 0.20 for predicting no change, though it met the bar in devices and, over all the spectra, for a change of channel", "least_change_taken_as_resolved": "0.45 eV"}}, "failed": {"a barrier's change between two contacts, against spectra": "an error in a change of 0.23 eV, against a bar of 0.40 and 0.20 for predicting no change, though it beat that against devices"}}, "limits": "This is an ideal, clean and static contact to an undoped sheet, unlike a metal that is evaporated straight onto one. The free sheet's edges are moved rigidly, which leaves out the contact's screening of the gap and the mixing of their states. Barriers read from transistors can be far lower. Only pure Fe, Co and Ni have spin, and no charge density wave is looked for, though a contact's free top layer can relax into one. A thin slab's work function and the change in its vacuum level swing with its thickness, and the sheet can settle differently on each slab. Here the two slabs' changes are 0.12 eV apart (2.8% of the work function).", "caution": "Some of these results are doubtful; see the notes after them.", "definitions": "The electron barrier is the sheet's conduction edge less the Fermi level, and the hole barrier the Fermi level less its valence edge. The spacing is between the two facing planes of atoms. The work of separation parts the two without letting either relax.", "free_sheet": {"structure": "litharge type", "lattice_A": [3.755, 3.755], "ionisation_energy_eV": 6.131, "electron_affinity_eV": 2.143}, "values": {"electron_barrier_eV": 1.839, "hole_barrier_eV": 2.15, "work_function_of_slab_underside_eV": 4.273, "vacuum_level_change_on_adding_sheet_eV": -0.308, "rigid_work_of_separation_J_per_m2": 2.52, "spacing_between_outer_planes_A": 2.027}, "cells": [{"contact_thickness": "9 planes", "contact_strains": [0.0079, -0.0302], "area_A2": 84.59, "weight": 0.5, "values": {"electron_barrier_eV": 1.961, "hole_barrier_eV": 2.027, "work_function_of_slab_underside_eV": 4.243, "vacuum_level_change_on_adding_sheet_eV": -0.249, "rigid_work_of_separation_J_per_m2": 3.375, "spacing_between_outer_planes_A": 1.863}, "largest_force_eV_per_A": 0.029, "structure_from_learned_potential": {"cell_A": [[-7.51, 0.0, 0.0], [-3.755, -11.265, 0.0], [0.0, 0.0, 25.584]], "symbols": ["Sn", "Sn", "O", "O", "Sn", "Sn", "O", "O", "Sn", "Sn", "O", "O", "Sn", "Sn", "O", "O", "Sn", "Sn", "O", "O", "Sn", "Sn", "O", "O", "W", "W", "W", "W", "W", "W", "W", "W", "W", "W", "W", "W", "W", "W", "W", "W", "W", "W", "W", "W", "W", "W", "W", "W", "W", "W", "W", "W", "W", "W", "W", "W", "W", "W", "W", "W", "W", "W", "W", "W", "W", "W", "W", "W", "W"], "positions_A": [[-7.103, -7.801, 18.461], [-5.194, -5.88, 16.223], [-7.161, -6.039, 17.098], [-5.241, -7.802, 17.273], [-7.194, -4.083, 18.307], [-6.15, -2.247, 15.195], [-7.298, -2.237, 17.085], [-5.211, -4.272, 17.499], [-3.367, -7.924, 18.457], [-1.553, -6.141, 16.062], [-3.292, -6.085, 17.316], [-1.483, -7.927, 17.307], [-3.333, -4.193, 18.574], [-1.832, -2.239, 16.17], [-3.063, -2.238, 17.822], [-1.55, -4.227, 17.002], [-3.342, -0.287, 18.584], [-1.552, 1.66, 16.067], [-3.282, 1.613, 17.336], [-1.556, -0.252, 16.998], [0.312, -0.389, 18.306], [2.326, 1.422, 16.24], [0.345, 1.574, 17.097], [2.294, -0.184, 17.507], [-7.508, -4.53, 13.968], [-3.69, -2.251, 14.005], [0.01, 0.049, 13.97], [-7.574, -9.018, 13.963], [-3.804, -6.745, 13.964], [-1.184, -2.245, 13.274], [-5.0, -0.033, 13.238], [-5.012, -8.987, 13.237], [-8.766, -6.767, 13.236], [-5.0, -4.472, 13.247], [-2.503, 0.0, 12.306], [-10.013, -9.012, 12.306], [-6.258, -6.759, 12.306], [-2.503, -4.506, 12.306], [-6.258, -2.253, 12.306], [-7.51, -9.012, 11.401], [-3.755, -6.759, 11.401], [-7.51, -4.506, 11.401], [-3.755, -2.253, 11.401], [0.0, 0.0, 11.401], [-8.761, -6.759, 10.454], [-5.006, -4.506, 10.454], [-1.252, -2.253, 10.454], [-5.006, 0.0, 10.454], [-5.006, -9.012, 10.454], [-2.503, -4.506, 9.528], [-6.258, -2.253, 9.528], [-2.503, 0.0, 9.528], [-10.013, -9.012, 9.528], [-6.258, -6.759, 9.528], [-3.755, -2.253, 8.552], [0.0, 0.0, 8.552], [-7.51, -9.012, 8.552], [-3.755, -6.759, 8.552], [-7.51, -4.506, 8.552], [-5.006, 0.0, 7.739], [-5.006, -9.012, 7.739], [-8.761, -6.759, 7.739], [-5.006, -4.506, 7.739], [-1.252, -2.253, 7.739], [-10.013, -9.012, 7.0], [-6.258, -6.759, 7.0], [-2.503, -4.506, 7.0], [-6.258, -2.253, 7.0], [-2.503, 0.0, 7.0]]}, "structure_after_dft": {"cell_A": [[-7.51, 0.0, 0.0], [-3.755, -11.265, 0.0], [0.0, 0.0, 25.584]], "symbols": ["Sn", "Sn", "O", "O", "Sn", "Sn", "O", "O", "Sn", "Sn", "O", "O", "Sn", "Sn", "O", "O", "Sn", "Sn", "O", "O", "Sn", "Sn", "O", "O", "W", "W", "W", "W", "W", "W", "W", "W", "W", "W", "W", "W", "W", "W", "W", "W", "W", "W", "W", "W", "W", "W", "W", "W", "W", "W", "W", "W", "W", "W", "W", "W", "W", "W", "W", "W", "W", "W", "W", "W", "W", "W", "W", "W", "W"], "positions_A": [[-7.093, -7.843, 18.756], [-5.178, -5.662, 16.158], [-7.482, -5.064, 16.102], [-5.965, -7.286, 17.132], [-7.433, -4.032, 18.125], [-6.075, -2.19, 15.182], [-7.701, -2.148, 17.304], [-5.385, -4.04, 17.418], [-3.216, -7.78, 18.664], [-1.989, -6.013, 16.186], [-3.621, -5.986, 17.736], [-1.357, -7.342, 17.707], [-3.621, -3.87, 18.612], [-1.996, -2.109, 16.165], [-3.1, -1.668, 17.823], [-2.124, -4.062, 17.067], [-3.968, -0.04, 18.713], [-1.815, 2.14, 16.078], [-2.856, 1.538, 17.836], [-0.92, 0.043, 16.07], [-0.015, -0.117, 18.075], [1.846, 1.622, 15.745], [0.138, 2.313, 16.922], [1.922, 0.233, 17.345], [-7.5, -4.592, 14.156], [-3.669, -2.24, 13.943], [-0.165, 0.002, 14.187], [-7.476, -9.007, 13.974], [-3.732, -6.727, 14.021], [-1.174, -2.302, 13.279], [-5.062, 0.006, 13.304], [-4.966, -8.993, 13.24], [-8.747, -6.761, 13.228], [-5.023, -4.504, 13.281], [-2.503, 0.0, 12.331], [-10.013, -9.012, 12.331], [-6.258, -6.759, 12.331], [-2.503, -4.506, 12.331], [-6.258, -2.253, 12.331], [-7.51, -9.012, 11.389], [-3.755, -6.759, 11.389], [-7.51, -4.506, 11.389], [-3.755, -2.253, 11.389], [0.0, 0.0, 11.389], [-8.761, -6.759, 10.454], [-5.006, -4.506, 10.454], [-1.252, -2.253, 10.454], [-5.006, 0.0, 10.454], [-5.006, -9.012, 10.454], [-2.503, -4.506, 9.554], [-6.258, -2.253, 9.554], [-2.503, 0.0, 9.554], [-10.013, -9.012, 9.554], [-6.258, -6.759, 9.554], [-3.755, -2.253, 8.532], [0.0, 0.0, 8.532], [-7.51, -9.012, 8.532], [-3.755, -6.759, 8.532], [-7.51, -4.506, 8.532], [-5.006, 0.0, 7.784], [-5.006, -9.012, 7.784], [-8.761, -6.759, 7.784], [-5.006, -4.506, 7.784], [-1.252, -2.253, 7.784], [-10.013, -9.012, 7.039], [-6.258, -6.759, 7.039], [-2.503, -4.506, 7.039], [-6.258, -2.253, 7.039], [-2.503, 0.0, 7.039]]}}, {"contact_thickness": "10 planes", "contact_strains": [0.0079, -0.0302], "area_A2": 84.59, "weight": 0.5, "values": {"electron_barrier_eV": 1.716, "hole_barrier_eV": 2.272, "work_function_of_slab_underside_eV": 4.303, "vacuum_level_change_on_adding_sheet_eV": -0.368, "rigid_work_of_separation_J_per_m2": 1.665, "spacing_between_outer_planes_A": 2.191}, "largest_force_eV_per_A": 0.036, "structure_from_learned_potential": {"cell_A": [[-7.51, 0.0, 0.0], [-3.755, -11.265, 0.0], [0.0, 0.0, 26.472]], "symbols": ["Sn", "Sn", "O", "O", "Sn", "Sn", "O", "O", "Sn", "Sn", "O", "O", "Sn", "Sn", "O", "O", "Sn", "Sn", "O", "O", "Sn", "Sn", "O", "O", "W", "W", "W", "W", "W", "W", "W", "W", "W", "W", "W", "W", "W", "W", "W", "W", "W", "W", "W", "W", "W", "W", "W", "W", "W", "W", "W", "W", "W", "W", "W", "W", "W", "W", "W", "W", "W", "W", "W", "W", "W", "W", "W", "W", "W", "W", "W", "W", "W", "W"], "positions_A": [[-14.622, -11.963, 19.407], [-12.847, -10.018, 16.958], [-14.676, -10.138, 18.148], [-12.825, -11.981, 18.071], [-14.734, -8.27, 19.309], [-12.737, -6.36, 17.13], [-14.69, -6.382, 18.046], [-12.79, -8.267, 18.262], [-10.983, -12.01, 19.305], [-9.08, -10.27, 16.958], [-10.914, -10.149, 18.129], [-9.034, -12.025, 18.269], [-10.868, -8.33, 19.402], [-9.144, -6.442, 16.953], [-10.872, -6.407, 18.406], [-9.065, -8.293, 18.076], [-10.837, -4.51, 19.472], [-9.142, -2.577, 16.953], [-10.862, -2.618, 18.4], [-9.102, -4.515, 18.007], [-7.257, -4.512, 19.27], [-5.23, -2.659, 17.129], [-7.189, -2.635, 18.05], [-5.251, -4.506, 18.296], [-7.478, -4.502, 14.87], [-3.779, -2.255, 14.884], [-0.002, -0.021, 14.868], [-7.509, -8.989, 14.869], [-3.776, -6.755, 14.883], [-1.236, -2.261, 14.142], [-4.997, 0.002, 14.15], [-4.995, -9.01, 14.149], [-8.744, -6.749, 14.144], [-5.002, -4.504, 14.103], [-2.503, 0.0, 13.239], [-10.013, -9.012, 13.239], [-6.258, -6.759, 13.239], [-2.503, -4.506, 13.239], [-6.258, -2.253, 13.239], [-7.51, -9.012, 12.323], [-3.755, -6.759, 12.323], [-7.51, -4.506, 12.323], [-3.755, -2.253, 12.323], [0.0, 0.0, 12.323], [-8.761, -6.759, 11.376], [-5.006, -4.506, 11.376], [-1.252, -2.253, 11.376], [-5.006, 0.0, 11.376], [-5.006, -9.012, 11.376], [-2.503, -4.506, 10.452], [-6.258, -2.253, 10.452], [-2.503, 0.0, 10.452], [-10.013, -9.012, 10.452], [-6.258, -6.759, 10.452], [-3.755, -2.253, 9.518], [0.0, 0.0, 9.518], [-7.51, -9.012, 9.518], [-3.755, -6.759, 9.518], [-7.51, -4.506, 9.518], [-5.006, 0.0, 8.541], [-5.006, -9.012, 8.541], [-8.761, -6.759, 8.541], [-5.006, -4.506, 8.541], [-1.252, -2.253, 8.541], [-10.013, -9.012, 7.736], [-6.258, -6.759, 7.736], [-2.503, -4.506, 7.736], [-6.258, -2.253, 7.736], [-2.503, 0.0, 7.736], [-3.755, -6.759, 7.0], [-7.51, -4.506, 7.0], [-3.755, -2.253, 7.0], [-3.755, -11.265, 7.0], [-7.51, -9.012, 7.0]]}, "structure_after_dft": {"cell_A": [[-7.51, 0.0, 0.0], [-3.755, -11.265, 0.0], [0.0, 0.0, 26.472]], "symbols": ["Sn", "Sn", "O", "O", "Sn", "Sn", "O", "O", "Sn", "Sn", "O", "O", "Sn", "Sn", "O", "O", "Sn", "Sn", "O", "O", "Sn", "Sn", "O", "O", "W", "W", "W", "W", "W", "W", "W", "W", "W", "W", "W", "W", "W", "W", "W", "W", "W", "W", "W", "W", "W", "W", "W", "W", "W", "W", "W", "W", "W", "W", "W", "W", "W", "W", "W", "W", "W", "W", "W", "W", "W", "W", "W", "W", "W", "W", "W", "W", "W", "W"], "positions_A": [[-14.522, -12.007, 19.392], [-12.702, -10.034, 16.999], [-14.551, -10.154, 18.202], [-12.701, -11.982, 18.117], [-14.603, -8.268, 19.34], [-12.703, -6.34, 17.079], [-14.57, -6.386, 18.103], [-12.687, -8.274, 18.263], [-10.847, -11.997, 19.334], [-8.941, -10.234, 17.002], [-10.766, -10.114, 18.199], [-8.933, -12.025, 18.259], [-10.768, -8.264, 19.397], [-9.006, -6.442, 16.938], [-10.774, -6.372, 18.306], [-8.948, -8.255, 18.127], [-10.741, -4.498, 19.4], [-9.0, -2.562, 16.94], [-10.735, -2.629, 18.289], [-8.962, -4.516, 17.984], [-7.153, -4.503, 19.279], [-5.204, -2.665, 17.069], [-7.088, -2.616, 18.089], [-5.179, -4.485, 18.302], [-7.481, -4.51, 14.797], [-3.758, -2.241, 14.817], [-0.013, 0.002, 14.817], [-7.521, -9.016, 14.818], [-3.757, -6.77, 14.82], [-1.236, -2.257, 14.162], [-5.005, 0.001, 14.166], [-5.004, -9.011, 14.167], [-8.746, -6.756, 14.162], [-4.989, -4.505, 14.136], [-2.503, 0.0, 13.271], [-10.013, -9.012, 13.271], [-6.258, -6.759, 13.271], [-2.503, -4.506, 13.271], [-6.258, -2.253, 13.271], [-7.51, -9.012, 12.273], [-3.755, -6.759, 12.273], [-7.51, -4.506, 12.273], [-3.755, -2.253, 12.273], [0.0, 0.0, 12.273], [-8.761, -6.759, 11.382], [-5.006, -4.506, 11.382], [-1.252, -2.253, 11.382], [-5.006, 0.0, 11.382], [-5.006, -9.012, 11.382], [-2.503, -4.506, 10.4], [-6.258, -2.253, 10.4], [-2.503, 0.0, 10.4], [-10.013, -9.012, 10.4], [-6.258, -6.759, 10.4], [-3.755, -2.253, 9.531], [0.0, 0.0, 9.531], [-7.51, -9.012, 9.531], [-3.755, -6.759, 9.531], [-7.51, -4.506, 9.531], [-5.006, 0.0, 8.448], [-5.006, -9.012, 8.448], [-8.761, -6.759, 8.448], [-5.006, -4.506, 8.448], [-1.252, -2.253, 8.448], [-10.013, -9.012, 7.752], [-6.258, -6.759, 7.752], [-2.503, -4.506, 7.752], [-6.258, -2.253, 7.752], [-2.503, 0.0, 7.752], [-3.755, -6.759, 7.014], [-7.51, -4.506, 7.014], [-3.755, -2.253, 7.014], [-3.755, -11.265, 7.014], [-7.51, -9.012, 7.014]]}}], "notes_on_the_results": {"notes": ["the two cells' works of separation differ by a factor of over 1.5, so they are bound in unlike ways, and their mean is neither one's", "in the first cell, the atoms of the sheet's lowest plane lie from 1.13 to 2.13 Å over the contact's top plane, and the barriers are means over places that differ by up to 0.50 eV", "a bond in the sheet has changed by over 10%, so the barriers only say where the free sheet's edges would lie"]}, "run_times": ["starting structure from the learned potential PET-MAD, 2 runs (69 to 74 atoms): 104 to 107 s each on 16 vCPUs (AMD EPYC).", "r²SCAN+rVV10 relaxation in our DFT code, 3 runs (69 to 74 atoms): 423 to 3,921 s each on 16 vCPUs (AMD EPYC, Intel Xeon).", "r²SCAN+rVV10 single point in our DFT code, 2 runs (69 to 74 atoms): 92 to 115 s each on 60 vCPUs (AMD EPYC, Intel Xeon).", "r²SCAN+rVV10 single points on the whole and its two parts in our DFT code, 2 runs (69 to 74 atoms): 200 to 375 s each on 16 vCPUs (AMD EPYC).", "single point in r²SCAN+rVV10, in our DFT code, 2 runs (45 to 50 atoms): 74 to 81 s each on 16 vCPUs (AMD EPYC)."]}